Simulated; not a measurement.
{"formula": "Na2MnGe2Se6", "space_group": "I4/mcm", "property": "the band gap in LAK, TASK, mTASK or HLE17, semilocal stand-ins for a hybrid", "method": {"name": "a meta-GGA made for gaps, starting from the crystal as relaxed in r²SCAN+rVV10", "program": "VASP 6.6.1", "settings": {"functional": "HLE17"}, "run_in": "HLE17", "in_general": "Each meta-GGA is self-consistent on the ground state's structure and magnetic order, without spin–orbit coupling. Against measured gaps, our mean signed errors for s–p semiconductors and for insulators over 4.5 eV were: TASK +0.1 and −0.5 eV, mTASK +0.4 and +0.5, LAK −0.2 and −2.4, HLE17 −0.3 and −1.7, and r²SCAN −0.6 and −2.5. All were low for oxides with empty d shells, and TASK averaged −0.7 in oxides and fluorides. VASP gives the levels, and our own scripts find the band edges. Any check in GPAW calls Libxc through a wrapper of our own for LAK and HLE17, and makes some of its PAW files afresh.", "caveats": ["HLE17's authors scaled its exchange and correlation empirically, partly to match semiconductors' measured band gaps, and this crystal may have been among those used."]}, "structure": {"cell": {"a": 7.745, "c": 18.98}, "sites": [["Na", "8f", 0, 0, 0.1116], ["Mn", "4b", 0, 0.5, 0.25], ["Ge", "8g", 0, 0.5, 0.0848], ["Se", "8h", 0.1639, 0.6639, 0], ["Se", "16l", 0.1712, 0.6712, 0.3411]], "relaxed_in": "r²SCAN+rVV10", "starting_structure": "a measured one from the Crystallography Open Database"}, "values": {"band_gap_in_HLE17_in_eV": 1.75, "excess_of_the_least_direct_gap_over_the_band_gap_in_HLE17_in_eV": 0.04}, "notes_on_the_results": {"notes": ["Band gap in HLE17, by VASP, on the structure and in the magnetic order that r²SCAN+rVV10 gave: 1.75 eV, indirect. The least direct gap is 1.79 eV. That is in the zone of the magnetic cell, which is twice as large as the crystal's primitive cell and folds its bands.", "Band gap in r²SCAN+rVV10 itself, by our DFT code in the ground state: 1.57 eV, indirect.", "Moments within atomic spheres in HLE17: Mn 4.42 μB (r²SCAN+rVV10 has 4.29)."]}, "run_times": {"this_calculation": ["VASP, HLE17 ground state and band-edge search, including its r²SCAN start (44 atoms, 18 k-points, spin-polarised): 72 min on 60 vCPUs (AMD EPYC)."]}}